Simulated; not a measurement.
{"formula": "CaSO4", "space_group": "Cmcm", "property": "surface energy and band edges", "of": {"face": "(0 0 1)", "termination": "O, with CaSO2 at 1.18 Å beneath it as cut"}, "method": {"name": "r²SCAN on a slab, with HSE06 for the band edges that are marked so", "program": "dft", "known_error": "In our tests on ten faces, ionisation energies were on average 0.4 eV off in HSE06 and 0.8 in r²SCAN, and up to 1.1 and 1.7 too low (MgO), and seven faces' affinities 0.3 and 0.4 eV off on average, and up to 0.9 and 1.2; the surface energy is untested."}, "notes": ["The band edges are the crystal's own, and leave out the face's states in the gap.", "The cut breaks 9.2 Ca–O (2.35 Å) bonds per nm², for the two new faces together.", "The slab is bare and stoichiometric. A learned potential (PET-OMat) chose its cut and starting positions, from which r²SCAN relaxed it, with its middle held. A reconstruction may have been missed.", "The remaining notes are on the crystal's structure and ground state.", "The gap in r²SCAN is typically 20 to 30% too narrow, by our tests."], "caution": "Some of these results are doubtful; see the notes after them.", "structure": {"cell": {"a": 7.005, "b": 6.203, "c": 7.011}, "sites": [["Ca", "4c", 0, 0.1495, 0.25], ["S", "4c", 0, 0.6531, 0.25], ["O", "8f", 0, 0.2036, 0.5813], ["O", "8g", 0.1702, 0.512, 0.25]], "relaxed_in": "r²SCAN", "starting_structure": "a measured one from the Crystallography Open Database", "slab": {"atoms": 36, "thickness_A": 21.0, "surface_cell": {"a": 4.68, "b": 4.68, "gamma": 97.0}}}, "values": {"surface_energy_J_per_m2": 0.43, "ionisation_energy_eV": 7.74, "electron_affinity_eV": 0.82, "ionisation_energy_hse06_eV": 8.61, "electron_affinity_hse06_eV": 0.52, "gap_at_face_eV": 6.4, "filled_surface_states_above_valence_top_eV": 0.28, "empty_surface_states_below_conduction_bottom_eV": 0.24, "tensile_surface_stress_averaged_over_directions_N_per_m": 0.8, "outer_atoms_move_out_from_slab_middle_A": {"O": 0.0}}, "ground_state": {"method": "r²SCAN", "program": "dft", "energy_above_hull_meV_per_atom": 0, "magnetic_order": "none"}, "notes_on_the_results": {"notes": ["The lowest of the face's empty states lies only 1.06 eV under the vacuum level, and so may reach well outside the face.", "The gap is wider than any in our tests, so the band edges may be off by more than in those."]}, "run_times": {"this_property": ["The learned potential PET-OMat, first guess at the structure, which DFT may not use (12 atoms): 15 s on 4 vCPUs (Intel Xeon).", "The learned potential PET-OMat, screening and relaxations of candidate slabs, 3 runs (at most 128 atoms): from 55 s (1 face) to 5.3 min (14 faces) on 16 vCPUs (AMD EPYC), summing to 9.1 min.", "r²SCAN relaxation in a fixed cell, 6 runs (cell with vacuum): from 11 s (24 atoms, 16 k-points, 6 steps) to 22 s (72 atoms, 9 k-points, 5 steps) on 16 vCPUs (AMD EPYC), summing to 95 s.", "r²SCAN single point, 9 runs: from 7 s (12 atoms, 84 k-points) to 32 s (36 atoms, 12 k-points, cell with vacuum) on 4 vCPUs (AMD EPYC), summing to 2.7 min.", "r²SCAN single point, 3 runs (cell with vacuum): from 9 s (36 atoms, 25 k-points) to 15 s (72 atoms, 9 k-points) on 16 vCPUs (AMD EPYC), summing to 39 s.", "r²SCAN single point with band energies, 3 runs (cell with vacuum): from 21 s (36 atoms, 25 k-points, bands at 24 k-points) to 44 s (72 atoms, 9 k-points, bands at 16 k-points) on 16 vCPUs (AMD EPYC), summing to 99 s.", "r²SCAN single point with band energies, 2 runs (12 atoms, bands at 1 k-point): 5 s (32 k-points) and 5 s (63 k-points) on 4 vCPUs (AMD EPYC).", "HSE06 single point, 4 runs: from 6 s (12 atoms, 32 k-points) to 35 s (48 atoms, 4 k-points, cell with vacuum) on 16 vCPUs (AMD EPYC), summing to 73 s.", "Together these used 4.0 vCPU-hours.", "These runs were for 3 cuts of its faces together."]}}